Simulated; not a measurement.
{"formula": "SrBi2Cu2O4Te2", "space_group": "I4/mmm", "property": "relaxed structure and formation energy", "method": {"name": "r²SCAN+rVV10", "program": "dft", "known_error": "On layered crystals in our tests, it missed measured formation enthalpies by 0.08 eV per atom and volumes by 1.9% on average. Its competing phases and elements may have used any of our builds. Put on one zero, their energies agreed within 0.13 meV per atom in nine of ten, but about one magnetic run in fifty ended in another state."}, "notes": ["A learned potential took the relaxation's first steps, and DFT finished it. No distortion of lower symmetry was looked for, except any that an order of spins or orbitals brings, so the crystal may be unstable against one.", "The values with spin–orbit coupling rest on a further run, with no atom moved. All the others leave it out. In our tests on four compounds of Pb, formation energies lay 0.12 eV per atom below measured enthalpies on average without the coupling, and 0.03 below with it.", "The hull is built from a list of measured and predicted phases of these elements, in the same method. Most of those were relaxed by a learned potential and then loosely by DFT, which in a few left the potential's cell as it was.", "In our tests the cohesive energies of 22 transition metals missed by 0.4 eV per atom on average, and a compound carries its elements' errors in proportion.", "Without spin–orbit coupling, which lowers free atoms of Tl, Pb, Bi and Po, the cohesive energy is too high.", "The states at the Fermi level are averaged over about 0.1 eV.", "Our list of phases has no other structure of this formula, so none was compared."], "structure": {"cell": {"a": 3.905, "c": 28.198}, "sites": [["Sr", "2a", 0, 0, 0], ["Bi", "4e", 0, 0, 0.4077], ["Cu", "4d", 0, 0.5, 0.25], ["O", "8g", 0, 0.5, 0.0579], ["Te", "4e", 0, 0, 0.1895]], "relaxed_in": "r²SCAN+rVV10", "before_relaxation": {"source": "a calculated one from the Alexandria database", "space_group": "I4/mmm", "cell": {"a": 3.964, "c": 29.262}, "sites": [["Sr", "2a", 0, 0, 0], ["Bi", "4e", 0, 0, 0.4093], ["Cu", "4d", 0, 0.5, 0.25], ["O", "8g", 0, 0.5, 0.0567], ["Te", "4e", 0, 0, 0.1914]]}}, "values": {"formation_energy_eV_per_atom": -1.196, "energy_above_hull_meV_per_atom": 77, "cohesive_energy_eV_per_atom": 4.08, "band_gap_eV": 0.0, "states_at_fermi_level_per_eV_per_atom": 0.33, "unenhanced_sommerfeld_coefficient_mJ_per_K2_per_mol_of_atoms": 0.78, "density_g_per_cm3": 7.35, "volume_Å3_per_atom": 19.54, "magnetic_order": "none", "formation_energy_with_spin_orbit_eV_per_atom": -1.126, "band_gap_with_spin_orbit_eV": 0.0, "states_at_fermi_level_with_spin_orbit_per_eV_per_atom": 0.3, "dimensions_of_bonding": 2, "is_polar": false, "nearest_neighbours_Å": {"Bi–O": 2.18, "Sr–O": 2.55, "Cu–Te": 2.59}, "neighbours": {"Sr": "8 O at 2.55 Å [SrO₈ cube]", "Bi": "4 O at 2.18 Å [BiO₄, all to one side, with angles of 79 and 127°]", "Cu": "4 Te at 2.59 Å and 4 Cu at 2.76 Å [CuTe₄ tetrahedron, angles 98 to 116°]", "O": "2 Bi at 2.18 Å (127° apart) and 2 Sr at 2.55 Å", "Te": "4 Cu at 2.59 Å"}, "shortest_distances_of_other_pairs_Å": {"Sr–Bi": 3.79, "Sr–Sr": 3.9, "Bi–Bi": 3.9}, "lowest_mixture_of_other_formulas": [{"formula": "Bi2O2Te", "space_group": "I4/mmm", "share_of_atoms": 0.455, "formation_energy_eV_per_atom": -1.018, "structure_is_from": "the Materials Project"}, {"formula": "Sr3TeO6", "space_group": "P-1", "share_of_atoms": 0.303, "formation_energy_eV_per_atom": -2.634, "structure_is_from": "the Materials Project"}, {"formula": "Cu7Te4", "space_group": "P-3m1", "share_of_atoms": 0.167, "formation_energy_eV_per_atom": -0.071, "structure_is_from": "OQMD"}, {"formula": "Cu", "share_of_atoms": 0.076}], "energy_above_that_mixture_meV_per_atom": 77}, "notes_on_the_results": {"notes": ["Through its 8 O, Sr shares edges with 4 Sr and 8 Bi. Through its 4 O, Bi shares edges with 4 Sr, and corners with 4 Bi (Bi–O–Bi 127°). Through its 4 Te, Cu shares edges with 4 Cu, and corners with 4 Cu (Cu–Te–Cu 98°).", "The strongest bonds, judged by their lengths, form layers, and the shortest contact between those is Bi–Te at 3.89 Å.", "The formation energy is relative to fcc Sr (ferromagnetic in r²SCAN+rVV10, unlike the real metal; the moments lower that metal by about 8 meV per Sr atom), rhombohedral Bi, fcc Cu, O₂ molecules and trigonal Te.", "No lower state came from starting with parallel or opposed spins."]}, "run_times": {"relaxation_and_ground_state": ["The learned potential PET-MAD, first guess at the structure, which DFT may not use (11 atoms): 14 s on 4 vCPUs (AMD EPYC).", "r²SCAN+rVV10 single point, 3 runs (11 atoms): from 8 s (200 k-points, light settings) to 14 s (49 k-points, spin-polarised) on 4 vCPUs (AMD EPYC), summing to 32 s.", "r²SCAN+rVV10 single point, 7 runs (spin-polarised, light settings): from 9 s (11 atoms, 243 k-points) to 21 s (22 atoms, 100 k-points) on 16 vCPUs (AMD EPYC), summing to 99 s.", "r²SCAN+rVV10 relaxation, 2 runs (11 atoms): 12 s (200 k-points, 7 steps) and 15 s (400 k-points, 4 steps) on 16 vCPUs (AMD EPYC).", "r²SCAN+rVV10 single point with band energies (11 atoms, 200 k-points, bands at 119 k-points): 11 s on 16 vCPUs (AMD EPYC).", "r²SCAN+rVV10 single point with density of states (11 atoms, 81 k-points, 648-point k-mesh for the density of states): 11 s on 16 vCPUs (AMD EPYC).", "r²SCAN+rVV10+SOC single point with density of states (11 atoms, 81 k-points, 648-point k-mesh for the density of states): 24 s on 16 vCPUs (AMD EPYC).", "Together these used 49 vCPU-minutes."]}}